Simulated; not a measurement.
{"formula": "LiInMo3O8", "space_group": "P3m1", "property": "piezoelectric response", "method": {"name": "r²SCAN+U (U = 2.7 eV on Mo), from the Berry phases and stresses of strained cells, the Born charges and the vibrations at Γ, at 0 K", "program": "our DFT code", "known_error": "In our tests of r²SCAN on three crystals like wurtzite, d₃₃ was 2 to 20% from the measured one, and a soft crystal's coefficients, or those whose electrons' and atoms' parts largely cancel, can be much further off."}, "notes": ["The coefficients are the independent ones of one domain, in Voigt's notation, with x along a and y in the plane of a and b. e is for a held strain, and d for a free crystal. Both change sign in the inverted crystal.", "The remaining notes are on the crystal's structure and ground state.", "In r²SCAN+U, our DFT code puts Mo₂O₃, of which our lists have no measured sample, 0.2 eV per Mo below a mixture of Mo and MoO₂, with the metal at its fitted energy. VASP, whose U acts on other orbitals, puts it 0.1 eV above. So the energy of a reaction in which trivalent Mo changes its valence is unsure by a few tenths of an eV per Mo, which can bear on the energy above the hull.", "A U works against bonds between atoms of Mo or W, and favours moments in their place. There are such bonds in this crystal, whose energy above the hull may therefore be much too high, unless the competing phases have them too.", "In our tests on oxides, the gap in r²SCAN with a U missed measured ones by 0.5 eV on average, and was about as often too wide as too narrow."], "values": {"largest_longitudinal_e_C_per_m2": 0.62, "largest_longitudinal_d_pC_per_N": 3.4, "largest_shear_d_pC_per_N": 7.0, "size_of_hydrostatic_d_pC_per_N": 1.1, "largest_longitudinal_g_mV_m_per_N": 27.5, "largest_thickness_coupling_k2_percent": 1.1, "largest_shear_thickness_coupling_k2_percent": 2.5, "largest_clamped_film_e31f_C_per_m2": 0.53, "largest_harvesting_figure_GPa": 2.3, "e_C_per_m2": {"e15": -0.5, "e22": 0.17, "e31": -0.34, "e33": -0.09}, "d_pC_per_N": {"d15": -6.7, "d22": 1.0, "d31": -0.7, "d33": 0.3}, "elastic_constants_GPa": {"C11": 373, "C12": 143, "C13": 118, "C33": 253, "C44": 77.5, "C14": -10.4}}, "structure": {"cell": {"a": 5.746, "c": 5.012}, "sites": [["Li", "1a", 0, 0, 0], ["In", "1b", "1/3", "2/3", 0.0326], ["Mo", "3d", 0.8131, 0.1869, 0.5546], ["O", "1a", 0, 0, 0.3607], ["O", "1c", "2/3", "1/3", 0.8363], ["O", "3d", 0.1585, 0.8415, 0.7795], ["O", "3d", 0.5004, 0.4996, 0.3175]], "relaxed_in": "r²SCAN+U (U = 2.7 eV on Mo)", "starting_structure": "a calculated one from the Materials Project"}, "ground_state": {"method": "r²SCAN+U", "program": "our DFT code", "energy_above_hull_meV_per_atom": 72, "magnetic_order": "none"}, "notes_on_the_results": {"notes": ["The longitudinal e is largest in size along (x, y, z) = (0.00, −0.84, 0.54), at −0.62 C/m². Of that, −0.23 comes from the electrons with the atoms held, and −0.39 from the atoms' shifts, to which the vibration at 469 cm⁻¹ (81% O and 17% Li, by kinetic energy) gives −0.54.", "A plate's most nearly longitudinal thickness vibration has a coupling k² of up to 1.1%, with the plate's normal along (x, y, z) = (0.00, −0.75, 0.67). Along it, the static permittivity with the cell held is 12.6, and the stiffness against stretching is 289 GPa. A shear thickness vibration's k² is up to 2.5%, with the normal along a. Its motion is along (x, y, z) = (0.00, 0.25, 0.97), with an e of 0.52 C/m² in size and a stiffness at zero field of 74.8 GPa. The static permittivity along that normal is 15.9.", "In a film that its substrate holds in the plane, the transverse coefficient e₃₁,f, which is the charge on its faces for a stretch in the plane, is up to 0.53 C/m² in size, with the film's normal along (x, y, z) = (0.52, 0.66, 0.54). With that normal, e₃₁,f is +0.53 C/m² for a stretch along (x, y, z) = (−0.21, −0.51, 0.83), against +0.13 for one across that. Of the +0.53, +0.23 comes from the electrons with the atoms held, and +0.30 from the atoms' shifts, to which the vibration at 469 cm⁻¹ (81% O and 17% Li, by kinetic energy) gives +0.59. The harvesting figure e₃₁,f²/ε is up to 2.3 GPa, with the normal along (x, y, z) = (0.47, 0.67, 0.58), where e₃₁,f is 0.52 C/m² in size and the film's relative permittivity is 13.5.", "In size, the largest longitudinal d is 3.4 pC/N, along (x, y, z) = (0.00, −0.86, 0.51). The largest voltage coefficient g of a plate with electrodes on its faces, which is d over the free crystal's permittivity, both along its normal, is 27.5 mV m/N, along (x, y, z) = (0.00, −0.80, 0.59). The largest shear coefficient of any cut is 7.0 pC/N in size, with the field along a, and the shear in a plane that contains the field. The hydrostatic coefficient, which is the polarisation that an equal pressure on all sides gives, is 1.1 pC/N in size. For a field along the polar axis, in whichever sense gives the larger result, the least of the three principal strain coefficients is −0.3 pC/N. That is no further from zero than its error of 0.8 pC/N, so its sign isn't settled."]}, "run_times": {"this_property": ["Our DFT code, r²SCAN+U DFPT Γ-point phonons, permittivity and Born charges with their ground state (13 atoms, 150 k-points, further k-points of its own for the field's response): 46 s on 16 vCPUs (Intel Xeon).", "Our DFT code, r²SCAN+U single point with Berry-phase polarisation, 5 runs (13 atoms, 5×5×5 k-mesh): 16 to 26 s each on 4 vCPUs (Intel Xeon), summing to 2.0 min.", "Together these used 20 vCPU-minutes."]}}